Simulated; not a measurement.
{"formula": "Ba2MnZrO6", "space_group": "Fm-3m", "property": "lattice thermal conductivity", "of": {"temperature_K": 600}, "method": {"name": "the phonons' Boltzmann equation with three-phonon, four-phonon and isotope scattering but none by spins, and wave-like tunnelling between branches, on forces from r²SCAN+U", "program": "The DFT code, phono3py 4.13 and FourPhonon 1.3, with our own scripts for the force constants", "known_error": "In our test of r²SCAN near 300 K on 44 crystals that are bonded in three dimensions, it lay typically 13% above single crystals' measured values and 50% above polycrystals', and one in ten was off by a factor of 2. None of those was a metal or a magnet, or held hydrogen."}, "notes": ["The crystal is taken as perfectly ordered, and any mixing of its elements on one kind of site, as in a solid solution, would usually lower the conductivity, and greatly if their masses differ widely.", "The conductivity is a mean over directions, for the perfect lattice as it is at 0 K, whether or not that survives to this temperature.", "The force constants were fitted to the forces in 26 randomly displaced supercells, with Born charges found by perturbation theory with PBEsol+U, on the crystal as relaxed in that, with a U of 3.9 eV on Mn.", "The strongest bonds set the cubic forces' share, which says little of a loosely held atom.", "The carriers' medians are weighted by the heat that each mode carries, and that of the free path needn't be the product of the other two. These medians follow whichever modes still carry the heat, so more scattering can raise them.", "Branches are counted from the lowest at each wavevector.", "The phonons' mesh has 729 wavevectors, and a listed mode's share of the heat is that of all its equivalent wavevectors together. The modes nearest Γ also stand for the longer waves that the mesh misses, so their shares, and those of the lowest frequencies, depend on the mesh.", "Tunnelling between branches is in the conductivity, and is left out of the shares of the heat and of the medians.", "The heat capacity and the diffusivity too are the vibrations' alone.", "Wavevectors q are in the reciprocal axes of the conventional cell.", "The remaining notes are on the crystal's structure and ground state.", "In our tests on oxides, the gap in r²SCAN with a U missed measured ones by 0.5 eV on average, and was about as often too wide as too narrow.", "r²SCAN+U can choose the wrong magnetic order, or give one to a crystal that really has none."], "caution": "The crystal's structure or ground state is in some doubt; see the notes after the results.", "structure": {"cell": {"a": 8.082}, "sites": [["Ba", "8c", 0.25, 0.25, 0.25], ["Mn", "4a", 0, 0, 0], ["Zr", "4b", 0.5, 0.5, 0.5], ["O", "24e", 0.2398, 0, 0]], "relaxed_in": "r²SCAN+U (U = 1.7 eV on Mn)", "starting_structure": "a calculated one from the Alexandria database"}, "values": {"conductivity_W_per_m_K": 5.2, "isotopically_pure_conductivity_W_per_m_K": 5.2, "conductivity_in_100_nm_grains_W_per_m_K": 3.8, "frequency_below_which_heat_is_carried_in_100_nm_grains_cm-1": {"50%": 95, "90%": 343}, "percent_of_heat_by_the_lowest_three_branches_in_100_nm_grains": 57, "lattice_thermal_diffusivity_mm2_per_s": 1.8, "isochoric_heat_capacity_MJ_per_m3_K": 2.96, "heat_carriers": {"median_free_path_nm": 31, "median_speed_km_per_s": 3.3, "median_lifetime_ps": 7.0, "percent_of_heat_capacity_that_carries_half_the_heat": 0.65}, "frequency_below_which_heat_is_carried_cm-1": {"50%": 69, "90%": 287}, "percent_of_heat_by_frequency_cm-1": {"0 to 50": 18, "50 to 100": 49, "100 to 150": 6, "150 to 200": 9, "200 to 250": 6, "250 to 300": 3, "300 to 350": 2, "350 to 400": 2, "over 400": 5}, "percent_of_heat_by_branch": {"1": 20, "2": 22, "3": 27, "4": 1, "5": 1, "6": 2, "7 to 30": 27}, "modes_that_carry_the_most_heat": [{"branch": 3, "at": "q = (1/9, 1/9, 1/9)", "equivalent_wavevectors": 8, "frequency_cm-1": 54, "speed_km_per_s": 6.5, "lifetime_ps": 23, "percent_of_heat": 12.4}, {"branch": 3, "at": "q = (2/9, 0, 0)", "equivalent_wavevectors": 6, "frequency_cm-1": 61, "speed_km_per_s": 6.2, "lifetime_ps": 13, "percent_of_heat": 4.6}, {"branch": 1, "at": "q = (1/9, 1/9, 1/9)", "equivalent_wavevectors": 8, "frequency_cm-1": 32, "speed_km_per_s": 3.8, "lifetime_ps": 24, "percent_of_heat": 4.6}, {"branch": 2, "at": "q = (1/9, 1/9, 1/9)", "equivalent_wavevectors": 8, "frequency_cm-1": 32, "speed_km_per_s": 3.8, "lifetime_ps": 24, "percent_of_heat": 4.6}, {"branch": 2, "at": "q = (2/9, 2/9, 0)", "equivalent_wavevectors": 12, "frequency_cm-1": 51, "speed_km_per_s": 3.5, "lifetime_ps": 20, "percent_of_heat": 3.8}, {"branch": 2, "at": "q = (1/3, 1/9, 1/9)", "equivalent_wavevectors": 24, "frequency_cm-1": 58, "speed_km_per_s": 3.3, "lifetime_ps": 13, "percent_of_heat": 3.8}, {"branch": 2, "at": "q = (2/9, 0, 0)", "equivalent_wavevectors": 6, "frequency_cm-1": 37, "speed_km_per_s": 3.8, "lifetime_ps": 27, "percent_of_heat": 3.7}, {"branch": 1, "at": "q = (2/9, 0, 0)", "equivalent_wavevectors": 6, "frequency_cm-1": 37, "speed_km_per_s": 3.8, "lifetime_ps": 27, "percent_of_heat": 3.7}], "heat_capacity_weighted_anharmonic_linewidth_percent_of_frequency": 3.6, "cubic_forces_at_classical_thermal_displacements_percent_of_harmonic": 19, "four_phonon_percent_of_heat_carrying_phonons_scattering": 8, "tunnelling_percent_of_conductivity": 8}, "ground_state": {"method": "r²SCAN+U", "program": "dft", "energy_above_hull_meV_per_atom": 37, "magnetic_order": "antiferromagnetic"}, "notes_on_the_results": {"notes": ["The forces are those of the antiferromagnetic state that was calculated, at 0 K. Its spins then have less symmetry than the crystal, so the fit averages the force constants over their domains, and misses the harmonic forces by 1.3%. Heat that the spins carry is left out, and so is their scattering of phonons. That scattering would lower the lattice's part, above all where the spins are disordered. In our test at 300 K, MnF₂, MnO and MnTe, and NiO and Fe₂O₃ with a U, came out at 0.7 to 1.4 times their measured conductivities, but Cr₂O₃ at 3.4 times.", "The conductivity would be 8% higher without four-phonon scattering, and 1% lower in the relaxation-time approximation.", "Our own correction for the longest sound waves, which phono3py's mesh samples poorly, gives 15% of the conductivity.", "The grains' walls are taken to scatter every phonon. The conductivity in grains includes 0.43 W/(m K) of tunnelling, which was calculated again with the walls' scattering added to the modes' widths.", "Tunnelling isn't calculated again for the mean values without four-phonon scattering and with one isotope of each element, but is held at 0.43 W/(m K).", "By the fitted force constants, the lowest optical mode at Γ is 131 cm⁻¹, with 100% of its kinetic energy on Ba; and the lowest mode of the waves that double the cell, at L, is 97 cm⁻¹, moving the atoms mostly across the wavevector, with 83% of its kinetic energy on Ba and 14% on Zr. A mode can be low because its atoms are heavy, so these shares needn't show which atom is held most loosely.", "A separate calculation of its harmonic spectrum, by frozen waves, found no imaginary mode at its own wavevectors.", "The remaining notes are on the crystal's structure and ground state.", "In rougher runs, whose k-points may differ, another magnetic order lies only 1.0 meV per Mn above the one that is given, and has a gap in r²SCAN+U that is about 0.5 eV narrower."]}, "run_times": {"this_property": ["Drawing of randomly displaced supercells: 1 s on 4 vCPUs (AMD EPYC).", "r²SCAN+U single point, 30 runs (spin-polarised): from 14 s (60 atoms, 6 k-points) to 56 s (100 atoms, 2×2×2 k-mesh) on 16 vCPUs (AMD EPYC), summing to 17 min.", "PBEsol+U single point, 2 runs (20 atoms, spin-polarised): 10 s (32 k-points) and 32 s (196 k-points) on 4 vCPUs (AMD EPYC).", "PBEsol+U relaxation (20 atoms, 32 k-points, spin-polarised, 5 steps): 17 s on 4 vCPUs (AMD EPYC).", "PBEsol+U single point with band energies, 2 runs (20 atoms, 196 k-points, spin-polarised): 11 s (bands at 10 k-points) and 14 s (bands at 46 k-points) on 16 vCPUs (AMD EPYC).", "PBEsol+U DFPT permittivity and Born charges with their ground state (20 atoms, 64 k-points, further k-points of its own for the field's response, spin-polarised): 81 s on 16 vCPUs (AMD EPYC).", "phono3py and FourPhonon, phonon Boltzmann transport with three-phonon scattering and randomly sampled four-phonon processes, after a fit of force constants to given forces (10 atoms, 729 three-phonon q-points): 1.9 min on 16 vCPUs (AMD EPYC).", "Together these used 5.5 vCPU-hours."]}}